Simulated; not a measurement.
{"formula": "CrSbS4", "space_group": "C2/m", "property": "refractive index and optical absorption", "method": {"name": "r²SCAN+rVV10 by independent particles, moved to HSE06's gap, without excitons, local fields, phonons or spin–orbit coupling", "program": "dft", "known_error": "We have no test on magnets, and in our tests on 54 other crystals with direct gaps over 1.2 eV, it missed the refractive index measured below the gap by 3% on average."}, "notes": ["In a magnet one shift for all transitions is crude, and those within an ion's own shell, which colour many such crystals, are missing. Local fields would lower the index and the absorption most for light polarised perpendicular to its layers. In our tests on four layered semiconductors, that index less the one within the layers was 0.2 to 0.6 too high, so a large birefringence may be half the real one, and a small one many times too small or of the wrong sign. If p, d or f levels of Sb form a band edge, spin–orbit coupling mixes them, which can brighten a weak or forbidden transition, though not one that parity forbids, and can shrink the spread between polarisations.", "HSE06 can open a false gap in a magnetic chalcogenide, pnictide or intermetallic compound of V, Cr, Fe, Co or Ni that is really a metal, or make a real gap far too wide: in one of our tests three times the measured one.", "The onsets share the error of HSE06's gap. In our tests on 44 magnetic insulators of 3d metals, HSE06 missed the measured gap, mostly an edge of absorption, by 0.7 eV on average, and was usually too wide.", "The remaining notes are on the crystal's structure and ground state.", "Without a U, the gap in r²SCAN+rVV10 of a compound with moments on an open d shell can be several times too narrow.", "r²SCAN+rVV10 can choose the wrong magnetic order, or give one to a crystal that really has none."], "values": {"refractive_index_at_long_wavelengths": 3.0, "electronic_permittivity": 8.99, "refractive_index_at_589_nm": 3.71, "refractive_index_at_589_nm_by_polarisation": {"perpendicular to the bc plane": 2.97, "along b": 3.53, "along c": 4.48}, "birefringence_at_long_wavelengths": 0.487, "birefringence_at_589_nm": 1.508, "abbe_number": null, "onset_of_direct_absorption_at_1_per_μm_eV": 1.57, "onset_above_band_gap_eV": 0.7, "onset_of_direct_absorption_at_10_per_μm_eV": 2.1, "direct_absorption_at_589_nm_per_μm": 10, "efficiency_of_an_ideal_solar_cell_0.5_μm_thick_by_direct_absorption_percent": 14.3}, "structure": {"cell": {"a": 11.88, "b": 3.547, "c": 6.092, "beta": 99.84}, "sites": [["Cr", "2a", 0, 0, 0], ["Sb", "2d", 0, 0.5, 0.5], ["S", "4i", 0.1228, 0, 0.3585], ["S", "4i", 0.3854, 0, 0.1198]], "relaxed_in": "r²SCAN+rVV10", "starting_structure": "a calculated one from the Alexandria database"}, "ground_state": {"method": "r²SCAN+rVV10", "program": "dft", "energy_above_hull_meV_per_atom": 19, "magnetic_order": "antiferromagnetic"}, "notes_on_the_results": {"notes": ["Every transition is moved up by 0.44 eV, which makes the least direct gap 1.45 eV, as in HSE06. The band gap in HSE06 is 0.87 eV, and without phonons nothing is absorbed between the two.", "The transition across r²SCAN+rVV10's least direct gap is weak: its Kane energy 2|p|²/m is 0.81 eV, as a mean over polarisations. The first transition at that point whose mean Kane energy is 1 eV or more lies 1.82 eV higher.", "Some polarisation reaches 1 per μm at 1.46 eV, and at 1.71 eV all of them do, a spread of 0.25 eV. The first polarisation lies at 11° from a and the last at 25° from c, 86° apart.", "Up to 8 eV, the mean ε₂, smoothed by 0.1 eV, has 5 peaks, of which the lowest in energy and the most prominent are 5.3 at 2.3 eV, 7.9 at 3.0 eV, 7.8 at 3.7 eV and 12 at 5.8 eV.", "Light of 589 nm lies above the direct gap, so the index there is the real part of a complex one, which we haven't tested and which can change fast with the wavelength. The mean index doesn't rise from 656 nm to 486, where it is 3.56 and 3.41, so it has no Abbe number.", "Sunlight (AM1.5G) offers 52.1 mA/cm² above the band gap of 0.87 eV, of which a film 500 nm thick on a mirror, with no reflection at its front, absorbs 27.2 by direct transitions. With only the radiative loss of a perfect absorber with that gap, a film's efficiency would be 14.3%. With so indirect a gap a real film also absorbs with a phonon's help, as silicon does, and could be far more efficient."]}, "run_times": {"this_property": ["HSE06 single point with band energies, 2 runs (12 atoms, 36 k-points, bands at 4 k-points, spin-polarised): 29 to 34 s each on 16 vCPUs (AMD EPYC).", "PBEsol+U single point, 6 runs (12 atoms, 15 k-points, spin-polarised): 6 to 10 s each on 4 vCPUs (AMD EPYC), summing to 49 s.", "PBEsol+U search for the lowest filling of the orbitals (12 atoms, 15 k-points, spin-polarised, light settings): 4 s on 4 vCPUs (AMD EPYC).", "r²SCAN+rVV10 single point with independent-particle optics (12 atoms, 192 k-points, 112 bands, k·p interpolation between the k-points, spin-polarised): 45 s on 16 vCPUs (AMD EPYC).", "r²SCAN+rVV10 single point with independent-particle optics (12 atoms, 192 k-points, 1 k-point for the optics, 28 empty bands, spin-polarised): 22 s on 16 vCPUs (AMD EPYC).", "Together these used 38 vCPU-minutes."]}}